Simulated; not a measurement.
{"formula": "Pd21Ge8", "space_group": "I4_1/a", "property": "vacancy", "of": {"defect": "Pd vacancy", "site": ["Pd", "16f", 0.0533, 0.3394, 0.7281], "charge": 0}, "method": {"name": "r²SCAN supercell, relaxed in a fixed cell", "program": "dft", "known_error": "In 25 pure metals the vacancy's energy was 0.3 eV from the measured one on average and up to 1.1 eV off; no alloy or metallic compound was checked, and of magnetic compounds only two oxides, whose O vacancies were 0.3 and 0.9 eV too high."}, "notes": ["It is in a supercell of 58 atoms that repeats every 10.1 Å.", "In the compound the chemical potential of Pd is at most its element's, and wherever it is lower, the vacancy costs less by as much.", "An element's sites are numbered in the order in which the structure lists them."], "structure": {"origin_choice": 2, "cell": {"a": 13.143, "c": 10.067}, "sites": [["Pd", "4a", 0, 0.25, 0.125], ["Pd", "16f", 0.0143, 0.03, 0.1359], ["Pd", "16f", 0.0533, 0.3394, 0.7281], ["Pd", "16f", 0.0821, 0.3575, 0.3462], ["Pd", "16f", 0.0911, 0.0032, 0.4274], ["Pd", "16f", 0.2023, 0.4724, 0.1384], ["Ge", "16f", 0.0958, 0.3737, 0.9713], ["Ge", "16f", 0.0968, 0.0468, 0.677]], "relaxed_in": "r²SCAN", "starting_structure": "a calculated one from the Materials Project"}, "values": {"formation_energy_with_its_atom_put_in_its_element_eV": 0.87, "the_same_with_no_atom_moved_eV": 1.22, "element_as": "fcc Pd (space group Fm-3m, ferromagnetic in r²SCAN, unlike the real metal; the moments lower that metal by about 10 meV per Pd atom)", "change_of_net_moment_muB": 0.0}, "ground_state": {"method": "r²SCAN", "program": "dft", "energy_above_hull_meV_per_atom": 0, "magnetic_order": "none"}, "notes_on_the_results": {"notes": ["Of the sites that DFT relaxed, the cheapest is Pd3.", "Relaxing moves the nearest atoms: 3 Ge by 0.01 Å inwards on average; 8 Pd by 0.02 to 0.28 Å inwards. The only distance that shortens by 0.4 Å or more, to under 3.6 Å, is Pd–Pd, from 3.88 to 3.46 Å.", "A learned potential (PET-OMat) gave DFT its first guesses, and found no other low minimum by pushing the atoms around this vacancy. Also relaxed: Pd6, 0.04 eV higher (its largest move is Pd's 0.22 Å); Pd5, 0.08 eV higher (its largest move is Pd's 0.25 Å); Pd4, 0.11 eV higher (its largest move is Pd's 0.16 Å); Pd1, 0.19 eV higher; Pd2, 0.30 eV higher. Part of that comparison is only on the relaxation's coarser k-points."]}, "run_times": {"this_property": ["The learned potential PET-OMat, relaxations of a supercell with a vacancy (57 atoms, 6 defect positions): 4.7 min on 16 vCPUs (AMD EPYC).", "r²SCAN relaxation in a fixed cell, 4 runs (3×3×3 k-mesh): from 1.9 min (58 atoms, 4 steps) to 2.9 min (57 atoms, 6 steps) on 16 vCPUs, summing to 9.2 min.", "r²SCAN relaxation in a fixed cell, 3 runs (57 atoms, 3×3×3 k-mesh): from 5 s (4 steps) to 6 s (5 steps) on one H100 GPU, summing to 17 s.", "r²SCAN relaxation in a fixed cell, 2 runs (57 atoms, 3×3×3 k-mesh): 1.7 min (4 steps) and 5.2 min (5 steps) on 4 vCPUs (Intel Xeon).", "r²SCAN single point, 22 runs: from 77 s (57 atoms, 3×3×3 k-mesh) to 15 min (57 atoms, 3×3×3 k-mesh, spin-polarised) on 4 vCPUs, summing to 2.5 h.", "r²SCAN single point, 2 runs (57 atoms): 4 s (3×3×3 k-mesh) and 13 s (192 k-points) on one H100 GPU.", "r²SCAN single point, 4 runs (57 atoms): from 59 s (3×3×3 k-mesh) to 8.3 min (192 k-points) on 16 vCPUs (AMD EPYC), summing to 23 min.", "Together these used 20 vCPU-hours and 35 s of an H100.", "Its runs, timed or not, include those on the perfect crystal, but not any shared ones behind its element's energy."]}}